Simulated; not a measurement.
{"formula": "Ba2CdZnSb2F2", "space_group": "P-4m2", "property": "refractive index and optical absorption", "method": {"name": "r²SCAN+rVV10 by independent particles, moved to HSE06's gap, without excitons, local fields, phonons or spin–orbit coupling", "program": "dft"}, "notes": ["The remaining notes are on the crystal's structure and ground state.", "With spin–orbit coupling a gap in r²SCAN+rVV10 is usually too narrow, so it needn't be nearer the real one than the gap without."], "caution": "Some of these results are doubtful; see the notes after them.", "structure": {"cell": {"a": 4.517, "c": 9.668}, "sites": [["Ba", "2g", 0, 0.5, 0.3555], ["Cd", "1a", 0, 0, 0], ["Zn", "1b", 0.5, 0.5, 0], ["Sb", "2g", 0, 0.5, 0.8218], ["F", "1c", 0.5, 0.5, 0.5], ["F", "1d", 0, 0, 0.5]], "relaxed_in": "r²SCAN+rVV10", "starting_structure": "a calculated one from the Open Quantum Materials Database"}, "values": {"refractive_index_at_589_nm": null, "onset_of_direct_absorption_at_1_per_μm_eV": null}, "ground_state": {"method": "r²SCAN+rVV10", "program": "dft", "energy_above_hull_meV_per_atom": 15, "magnetic_order": "none"}, "notes_on_the_results": {"notes": ["The unshifted direct gap is under 0.15 eV. The dipoles grow as one over that gap, and a shift doesn't shrink them, so the absorption near the edge can be far too high. So none of the figures in these notes is given as a value.", "Optical spectrum by independent particles, in the DFT code with r²SCAN+rVV10, without excitons, local fields, phonons or spin–orbit coupling. Every transition is moved up by 0.34 eV, which makes the least direct gap 0.48 eV, as in HSE06. That is also its band gap.", "The transition across r²SCAN+rVV10's least direct gap, at Γ, is forbidden or nearly so: its Kane energy 2|p|²/m is under 0.01 eV. The first one at that point whose mean Kane energy is 1 eV or more lies 1.94 eV higher.", "Averaged over polarisations, absorption reaches 1 per μm (10⁴ cm⁻¹) at 2.25 eV, which is 1.77 eV above the band gap of 0.48 eV, and 10 per μm at 2.50 eV. At 589 nm (2.10 eV) it is 0.56 per μm. Direct absorption that is under 1 per μm, but can still matter in a thick piece, begins at the least direct gap of 0.48 eV.", "Some polarisation reaches 1 per μm at 2.23 eV, and at 2.52 eV all of them do, a spread of 0.29 eV. By axis, it is first reached at 2.23 eV across c and 2.52 eV along c.", "Up to 7 eV, the mean ε₂, smoothed by 0.1 eV, has peaks of 16 at 3.2 eV and 18 at 4.1 eV.", "With the ions held, the mean permittivity is 8.62 in the static limit, for a long-wave index of 2.94 and a birefringence of 0.289. At 589 nm the mean refractive index is 3.49 (3.69 across c and 3.05 along c), with a birefringence of 0.638. That photon's energy lies above the direct gap, so the index there is the real part of a complex one, and can change fast with the wavelength. The mean index rises by 0.6421 from 656 to 486 nm, for an Abbe number of 3.9, which doesn't count, since the crystal absorbs at or near those wavelengths.", "Sunlight (AM1.5G) offers 66.8 mA/cm² above the band gap of 0.48 eV, of which a film 500 nm thick on a mirror, with no reflection at its front, absorbs 15.7. With only the radiative loss of a perfect absorber with that gap, the film's efficiency would be 2.7%.", "The shift exceeds the gap that it corrects, so the strength of the absorption near the edge is uncertain. If p, d or f levels of Sb form a band edge, spin–orbit coupling mixes them, which can brighten a weak or forbidden transition, though not one that parity forbids, and can shrink the spread between polarisations.", "The remaining notes are on the crystal's structure and ground state.", "In r²SCAN+rVV10, a gap as narrow as this crystal's is often half the real one, or less."], "on_the_method": {"known_error": "Our tests don't cover a spectrum that fails its checks."}}, "run_times": {"this_property": ["HSE06 single point (8 atoms, 72 k-points): 16 s on 16 vCPUs (Intel Xeon).", "HSE06 single point with band energies, 5 runs (8 atoms, 72 k-points): from 18 s (bands at 6 k-points) to 68 s (bands at 3 k-points) on 16 vCPUs, summing to 2.6 min.", "r²SCAN+rVV10 single point with independent-particle optics (8 atoms, 192 k-points, 48-point k-mesh for the optics, 95 bands, k·p interpolation between the k-points): 46 s on 4 vCPUs (Intel Xeon).", "r²SCAN+rVV10 single point with independent-particle optics (8 atoms, 192 k-points, 1 k-point for the optics, 21 empty bands): 47 s on 4 vCPUs (Intel Xeon).", "Together these used 53 vCPU-minutes."]}}